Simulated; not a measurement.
{"formula": "Na6ZnS4", "space_group": "P6_3mc", "property": "dielectric response", "method": {"name": "r²SCAN perturbation theory, at 0 K", "program": "dft", "known_error": "In our tests against measurements, in r²SCAN, electronic permittivities of main-group and closed-shell compounds were typically 4% too high (65 crystals), and static ones under 20 were 4% off (85, mostly measured at room temperature)."}, "notes": ["The indices and the reflectance, at normal incidence, hold well below the gap and above the vibrations, and the polarisability is by Clausius and Mossotti's relation. A single permittivity is a mean over directions, and the single index and the reflectance follow from the mean electronic permittivity. The principal indices are listed lowest first, and the birefringence is their spread.", "Tensors have x along a and y in the plane of a and b, and a Born tensor is that of the atom at its site's listed position, with a row for each direction of the field. An element's sites are numbered in the structure's order.", "The listed frequencies are harmonic, at Γ and transverse, with each degenerate set given once. Stability away from Γ wasn't calculated.", "The static permittivity is for a cell that keeps its shape, so it leaves out any part from a piezoelectric strain.", "The remaining notes are on the crystal's structure and ground state.", "The gap in r²SCAN is typically 20 to 30% too narrow, by our tests."], "values": {"static_permittivity": 7.97, "electronic_permittivity": 3.61, "ionic_permittivity": 4.36, "refractive_index": 1.9, "principal_refractive_indices": [1.895, 1.895, 1.91], "birefringence": 0.015, "reflectance_below_the_gap": 0.096, "electronic_polarisability_Å3_per_formula_unit": 26.1, "static_permittivity_tensor": [[7.87, 0, 0], [0, 7.87, 0], [0, 0, 8.16]], "electronic_permittivity_tensor": [[3.59, 0, 0], [0, 3.59, 0], [0, 0, 3.65]], "born_charges_e": [{"site": "Na1", "mean": 1.02, "tensor": [[0.98, 0.13, -0.06], [0.13, 1.12, 0.03], [-0.13, 0.08, 0.96]]}, {"site": "Na2", "mean": 1.05, "tensor": [[1.13, -0.21, -0.14], [-0.21, 0.89, 0.08], [-0.03, 0.02, 1.13]]}, {"site": "Zn", "mean": 1.64, "tensor": [[1.6, 0, 0], [0, 1.6, 0], [0, 0, 1.72]]}, {"site": "S1", "mean": -1.97, "tensor": [[-1.71, 0, 0], [0, -1.71, 0], [0, 0, -2.47]]}, {"site": "S2", "mean": -1.96, "tensor": [[-2.09, 0.12, -0.21], [0.12, -1.95, 0.12], [-0.17, 0.1, -1.83]]}], "infrared_active_frequencies_cm-1": [106, 109, 124, 146, 150, 157, 165, 165, 176, 183, 189, 197, 206, 253, 278, 286, 305], "permittivity_that_each_adds": [0.03, 0.1, 0.03, 0.14, 0.39, 0.46, 0.24, 0.01, 0.22, 0.1, 0.0, 0.95, 1.04, 0.14, 0.14, 0.34, 0.0], "other_optical_frequencies_cm-1": [81, 92, 95, 98, 102, 116, 125, 134, 135, 135, 148, 148, 160, 183, 196, 204, 211, 222, 225, 234, 241, 243, 277, 277, 310], "highest_polar_longitudinal_frequency_cm-1": 327}, "structure": {"cell": {"a": 8.889, "c": 6.867}, "sites": [["Na", "6c", 0.1475, 0.8525, 0], ["Na", "6c", 0.4699, 0.5301, 0.327], ["Zn", "2b", "1/3", "2/3", 0.7101], ["S", "2b", "1/3", "2/3", 0.0549], ["S", "6c", 0.188, 0.812, 0.6033]], "relaxed_in": "r²SCAN", "starting_structure": "a calculated one from the Materials Project"}, "ground_state": {"method": "r²SCAN", "program": "dft", "energy_above_hull_meV_per_atom": 0, "magnetic_order": "none"}, "notes_on_the_results": {"notes": ["Of the 4.36 that the ions add to the mean permittivity, 1.04 comes from the vibration at 206 cm⁻¹ (kinetic energy 57% S and 39% Na), 0.95 from that at 197 cm⁻¹ (59% Na and 40% S) and 0.46 from that at 157 cm⁻¹ (89% Na and 11% S). The lowest vibration that adds 0.1 or more is at 109 cm⁻¹ (57% Na, 29% S and 14% Zn), and adds 0.10. The polar vibrations' mean frequency, weighted by what each adds and taken over inverse squares, is 182 cm⁻¹.", "The lowest optical vibration's kinetic energy is 52% Na and 42% S, and the highest one's 90% S and 10% Na."]}, "run_times": {"this_property": ["r²SCAN DFPT Γ-point phonons, permittivity and Born charges with their ground state (22 atoms, 36 k-points, further k-points of its own for the field's response): 72 s on 16 vCPUs (AMD EPYC)."]}}